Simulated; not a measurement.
{"formula": "Sc3PdGa2AlGe2", "space_group": "Amm2", "property": "Bader charges", "method": {"name": "r²SCAN, with Bader's analysis of the density", "program": "our DFT code", "known_error": "In our tests on over 100 crystals, our DFT code's and VASP's mean charges of an element differed by 0.01 e in the median, and by about 0.3 e at most, in perchlorates, where our DFT code's match a calculation with all the electrons."}, "notes": ["A Bader charge is not an oxidation state: in a salt it's usually smaller, and in an alloy it also counts how the atoms share the space.", "Our own script averages the atoms' charges, and gives any maximum of the density on a bond between two like atoms of a non-metal or metalloid to those atoms.", "Electrons between the atoms, as in an electride, count as an atom's unless the density has a maximum there."], "structure": {"cell": {"a": 4.062, "b": 11.708, "c": 6.589}, "sites": [["Sc", "2a", 0, 0, 0], ["Sc", "4d", 0, 0.2097, 0.3768], ["Pd", "2a", 0, 0, 0.5796], ["Ga", "4e", 0.5, 0.1242, 0.6975], ["Al", "2b", 0.5, 0, 0.3467], ["Ge", "4e", 0.5, 0.1629, 0.0838]], "relaxed_in": "r²SCAN", "starting_structure": "a calculated one from the Open Quantum Materials Database"}, "values": {"mean_charges_e": {"Sc": 1.51, "Pd": -1.95, "Ga": -0.21, "Al": 1.48, "Ge": -1.81}, "mean_basin_volumes_Å3": {"Sc": 11.7, "Pd": 24.5, "Ga": 17.7, "Al": 9.2, "Ge": 26.2}}, "ground_state": {"method": "r²SCAN", "program": "our DFT code", "energy_above_hull_meV_per_atom": 15, "magnetic_order": "none"}, "run_times": {"this_property": ["Our DFT code, r²SCAN single point with Bader charges (9 atoms, 540 k-points): 45 s on 4 vCPUs (AMD EPYC)."]}}